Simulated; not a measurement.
{"material": "amorphous SiO₂/largely crystalline HfO₂ with an oxide layer of 75% Li and 25% Y", "family": "dipole layers between amorphous silica and largely crystalline hafnia", "design": {"dopant": "Y", "codopant": "Li", "share": 75}, "added_cations_1e14_per_cm2": {"Li": 5.44, "Y": 1.81}, "method": "Learned potentials made this structure. NEP89 quenched the two films, and PET-MAD relaxed them, and then, with every mass set to 25 u, melted the middle of the stack at 5000 K, held it at 3200 K for 4.5 ps, cooled it to 1400 K in 9 ps and then to 100 K, and relaxed it. r²SCAN at 500 eV (PAW, Γ point, dipole correction) then relaxed it for up to 12 steps, towards 0.12 eV/Å. Atoms tagged 0 stayed where the potentials put them, and those tagged 2 moved as one body. The undoped stacks' and crystalline oxides' values were calculated beforehand in the DFT code, with the same PAW files. A threshold shift is the vacuum step of a blank, which is the same stack with a layer of HfO₂, less this stack's.", "check_against_measurements": "This method missed its check: for six elements, differences between mean shifts were 0.32 V off, where 0.25 was allowed and predicting no change gives 0.44. That supports a large change's direction, and not its size. The other quantities are unchecked. No measured shift was compared for Li. Measured with Y alone, in other stacks: −0.14 V for 0.1 nm of its oxide, and −0.22 V for 0.7 nm (Zheng et al., IEEE Transactions on Electron Devices, 2022).", "limits": "There is no silicon channel, gate metal or fixed charge, and the layer was put at the interface by hand. The potentials have no explicit long-range electrostatics. PET-MAD's energies favour large dipoles more than r²SCAN's do, so it probably exaggerates differences between layers. The slab's free faces can set its gap. The melt's height is fixed by an assumed volume for each oxide, which the added thickness mostly repeats.", "note": "This is one small glass. Its step scatters from glass to glass by 0.6 to 1.2 V, depending on the layer, so only the mean of many is a prediction. A state's shares are as the DFT code divides it among the atoms, and another division would give other shares.", "zero_of_the_shifts": "The blank only adds HfO₂ to HfO₂, which should shift nothing, yet its vacuum step lies 0.26 ± 0.05 V from that of the stack with no layer, for an unknown cause. So the zero of these shifts is unsure by about that much, and those from the blank were mostly more negative than the measured ones.", "threshold_shift_of_all_cells_V": {"mean": -0.751, "standard_error": 0.082, "cells": 127, "mean_from_the_stack_with_no_layer": -0.49}, "r2SCAN": {"vacuum_step_hafnia_less_silica_eV": -1.654, "slab_gap_eV": 3.443, "highest_filled_state_shares": {"Si": 0.0, "O": 0.94, "Hf": 0.04, "Li": 0.0, "Y": 0.02}, "lowest_empty_state_shares": {"Si": 0.0, "O": 0.45, "Hf": 0.55, "Li": 0.0, "Y": 0.0}, "threshold_shift_V": 0.114, "largest_force_left_eV_per_angstrom": 0.099, "dopants": {"Li": {"effective_coordination_number": 3.47, "oxygen_bond_angstrom": 1.995, "share_of_its_oxygens_on_Si": 0.65, "share_of_its_oxygens_on_Hf": 0.55}, "Y": {"effective_coordination_number": 4.53, "oxygen_bond_angstrom": 2.201, "share_of_its_oxygens_on_Si": 0.67, "share_of_its_oxygens_on_Hf": 0.33}}, "Si_O_Si_bridges": 42, "oxygens_on_one_Si": 12, "O_O_bonds": 0}, "structure_from_the_learned_potentials": {"cell_angstrom": [10.5, 10.5, 29.0], "elements": "Si O Si O O O O Si Si Si O Si Si O O O O O Si O O O Si Si O O Si O O Si Si O Si O O O O O Si O O Si O O O O O Si Si O O O O Si Si O O O O O O Si Si O O O O Si O Si O O O Hf Hf O Hf Hf O Hf Hf O O O O O O O O O Hf Hf Hf O O O O O O O Hf Hf Hf Hf O O O O Hf O O O Hf O O Hf O O O O O Hf O O O O O Hf O O O O Hf O Hf Hf Hf Hf O O O O O Hf Li Y Li Li Y O O O Li Li Li O O O", "tags": "11111001000011011001110101010110000100111000010100101100000111001011101122211121121121111122211112121112121211111212221211212212111211111211122111111111111111", "positions_angstrom": [[7.087, 6.873, 10.261], [0.36, 2.178, 12.133], [0.394, 5.752, 13.007], [5.511, 6.818, 17.151], [7.239, 0.325, 10.161], [4.228, 0.771, 6.387], [3.615, 0.023, 8.742], [10.159, 6.819, 10.444], [8.544, 1.323, 6.503], [1.654, 8.799, 7.007], [7.317, 7.693, 6.484], [6.32, 3.353, 6.539], [5.546, 8.594, 11.987], [7.062, 3.366, 10.501], [10.498, 6.438, 8.928], [6.094, 8.154, 10.47], [8.631, 7.259, 10.622], [3.289, 8.769, 6.838], [4.272, 9.977, 7.357], [5.217, 10.175, 11.857], [1.094, 10.206, 12.293], [4.18, 7.846, 12.407], [1.027, 1.058, 6.218], [5.759, 3.022, 9.581], [3.034, 5.487, 8.404], [2.281, 2.209, 15.249], [7.544, 6.204, 7.127], [0.456, 8.131, 11.028], [8.376, 9.32, 8.367], [3.289, 1.213, 14.334], [7.132, 3.214, 12.146], [3.107, 3.1, 7.513], [0.102, 6.146, 7.348], [7.594, 2.522, 5.954], [7.888, 10.376, 6.087], [8.662, 3.669, 12.504], [9.104, 5.886, 6.82], [1.35, 9.315, 8.549], [1.629, 1.187, 11.899], [9.824, 10.455, 10.248], [0.136, 5.6, 11.395], [2.081, 4.222, 8.048], [1.308, 1.248, 7.824], [0.946, 4.78, 7.041], [2.177, 1.953, 5.44], [3.071, 5.731, 11.167], [8.712, 1.345, 8.147], [6.115, 0.802, 11.198], [7.343, 9.203, 7.087], [6.665, 4.953, 6.546], [6.942, 1.593, 12.392], [1.139, 9.95, 5.96], [4.782, 1.673, 14.813], [3.211, 4.845, 9.896], [8.544, 0.18, 9.271], [5.803, 9.532, 7.479], [6.145, 2.661, 8.017], [0.892, 7.412, 6.699], [7.179, 6.339, 8.706], [6.161, 4.018, 13.135], [1.919, 3.815, 9.636], [9.965, 2.976, 13.198], [2.012, 0.276, 8.935], [4.918, 3.121, 5.702], [6.631, 5.885, 11.432], [10.025, 1.533, 5.858], [1.944, 1.028, 10.334], [10.297, 9.561, 11.548], [5.121, 1.743, 10.342], [3.613, 2.255, 6.213], [4.704, 4.201, 9.9], [9.085, 9.501, 12.581], [2.021, 9.632, 21.711], [9.027, 7.961, 22.841], [0.288, 5.524, 21.233], [10.321, 0.575, 16.686], [9.083, 2.615, 20.571], [8.971, 2.307, 16.425], [9.036, 4.535, 21.738], [8.47, 8.117, 13.986], [5.492, 7.514, 18.947], [7.277, 6.716, 22.969], [7.263, 3.63, 20.187], [7.182, 1.068, 20.409], [5.525, 1.569, 22.415], [2.19, 2.747, 18.506], [0.328, 8.492, 14.676], [5.86, 9.509, 18.533], [0.398, 4.231, 13.719], [5.447, 1.686, 18.35], [3.768, 0.233, 22.248], [7.269, 0.233, 22.26], [5.524, 7.969, 22.835], [3.577, 8.546, 19.075], [3.709, 1.066, 20.381], [3.928, 6.002, 19.244], [3.055, 10.164, 14.534], [3.779, 9.155, 23.551], [0.404, 8.605, 18.674], [9.027, 1.565, 22.431], [10.292, 8.914, 16.487], [1.463, 1.636, 16.95], [4.083, 10.459, 18.739], [3.788, 5.528, 21.231], [2.05, 5.431, 17.481], [2.026, 1.569, 22.413], [7.284, 6.468, 19.308], [2.016, 7.062, 21.034], [3.453, 4.333, 18.152], [7.428, 6.407, 14.83], [6.691, 8.364, 13.089], [8.486, 9.289, 18.548], [1.913, 2.626, 20.657], [5.538, 4.541, 21.728], [8.765, 2.036, 18.528], [0.266, 0.231, 22.258], [5.518, 7.061, 21.029], [3.777, 6.714, 22.972], [8.507, 9.308, 15.477], [0.273, 9.151, 23.56], [0.152, 3.334, 16.685], [7.45, 0.383, 18.464], [7.267, 9.154, 23.56], [4.41, 6.075, 14.632], [2.037, 4.539, 21.73], [0.278, 6.71, 22.978], [7.327, 3.616, 16.1], [7.292, 5.525, 21.231], [0.248, 3.695, 20.109], [9.419, 7.085, 16.994], [2.894, 1.659, 12.788], [5.526, 9.634, 21.699], [5.793, 2.291, 16.358], [0.255, 6.109, 19.288], [5.914, 5.588, 15.719], [9.172, 7.457, 18.936], [5.6, 2.65, 20.673], [2.023, 7.964, 22.84], [3.846, 3.617, 20.145], [7.333, 0.985, 16.519], [0.317, 1.257, 20.477], [9.03, 7.058, 21.033], [9.021, 9.628, 21.714], [1.923, 7.344, 18.55], [0.451, 4.529, 18.176], [2.533, 8.091, 14.636], [8.439, 0.441, 13.781], [9.077, 5.895, 15.61], [4.733, 5.641, 12.536], [1.761, 6.47, 13.357], [2.897, 0.327, 17.312], [1.889, 8.053, 16.707], [7.8, 5.498, 13.035], [1.442, 4.037, 15.311], [2.421, 7.404, 11.634], [9.532, 6.379, 13.59], [4.745, 4.01, 16.712], [9.389, 2.057, 14.398]]}, "structure_after_r2SCAN": {"cell_angstrom": [10.5, 10.5, 29.0], "elements": "Si O Si O O O O Si Si Si O Si Si O O O O O Si O O O Si Si O O Si O O Si Si O Si O O O O O Si O O Si O O O O O Si Si O O O O Si Si O O O O O O Si Si O O O O Si O Si O O O Hf Hf O Hf Hf O Hf Hf O O O O O O O O O Hf Hf Hf O O O O O O O Hf Hf Hf Hf O O O O Hf O O O Hf O O Hf O O O O O Hf O O O O O Hf O O O O Hf O Hf Hf Hf Hf O O O O O Hf Li Y Li Li Y O O O Li Li Li O O O", "tags": "11111001000011011001110101010110000100111000010100101100000111001011101122211121121121111122211112121112121211111212221211212212111211111211122111111111111111", "positions_angstrom": [[7.086, 6.857, 10.266], [0.349, 2.156, 12.136], [0.392, 5.734, 13.002], [5.521, 6.752, 17.187], [7.229, 0.308, 10.149], [4.228, 0.771, 6.387], [3.615, 0.023, 8.742], [10.156, 6.812, 10.443], [8.544, 1.323, 6.503], [1.654, 8.799, 7.007], [7.317, 7.693, 6.484], [6.32, 3.353, 6.539], [5.545, 8.583, 12.002], [7.068, 3.352, 10.492], [10.498, 6.438, 8.928], [6.084, 8.129, 10.488], [8.628, 7.255, 10.623], [3.289, 8.769, 6.838], [4.272, 9.977, 7.357], [5.224, 10.164, 11.866], [1.08, 10.19, 12.3], [4.18, 7.84, 12.439], [1.027, 1.058, 6.218], [5.758, 3.015, 9.579], [3.034, 5.487, 8.404], [2.283, 2.212, 15.256], [7.544, 6.204, 7.127], [0.448, 8.126, 11.028], [8.376, 9.32, 8.367], [3.278, 1.206, 14.342], [7.134, 3.199, 12.134], [3.107, 3.1, 7.513], [0.102, 6.146, 7.348], [7.594, 2.522, 5.954], [7.888, 10.376, 6.087], [8.666, 3.656, 12.495], [9.104, 5.886, 6.82], [1.35, 9.315, 8.549], [1.618, 1.166, 11.902], [9.814, 10.455, 10.261], [0.137, 5.591, 11.391], [2.081, 4.222, 8.048], [1.308, 1.248, 7.824], [0.946, 4.78, 7.041], [2.177, 1.953, 5.44], [3.084, 5.733, 11.165], [8.712, 1.345, 8.147], [6.114, 0.788, 11.192], [7.343, 9.203, 7.087], [6.665, 4.953, 6.546], [6.953, 1.576, 12.38], [1.139, 9.95, 5.96], [4.776, 1.648, 14.819], [3.216, 4.844, 9.893], [8.544, 0.18, 9.271], [5.803, 9.532, 7.479], [6.145, 2.661, 8.017], [0.892, 7.412, 6.699], [7.179, 6.339, 8.706], [6.163, 3.99, 13.132], [1.922, 3.817, 9.636], [9.958, 2.96, 13.198], [2.012, 0.276, 8.935], [4.918, 3.121, 5.702], [6.643, 5.858, 11.432], [10.025, 1.533, 5.858], [1.931, 1.019, 10.339], [10.283, 9.548, 11.551], [5.12, 1.74, 10.35], [3.613, 2.255, 6.213], [4.706, 4.197, 9.893], [9.081, 9.476, 12.598], [2.01, 9.602, 21.742], [9.016, 7.93, 22.872], [0.277, 5.494, 21.264], [10.339, 0.555, 16.703], [9.07, 2.572, 20.591], [8.963, 2.277, 16.441], [9.026, 4.504, 21.769], [8.467, 8.093, 14.008], [5.479, 7.469, 18.968], [7.267, 6.686, 23.0], [7.25, 3.593, 20.224], [7.185, 1.027, 20.439], [5.514, 1.538, 22.446], [2.168, 2.733, 18.528], [0.295, 8.468, 14.708], [5.864, 9.458, 18.596], [0.396, 4.213, 13.714], [5.464, 1.631, 18.384], [3.757, 0.203, 22.279], [7.258, 0.202, 22.291], [5.514, 7.939, 22.866], [3.563, 8.516, 19.088], [3.702, 1.025, 20.408], [3.92, 5.97, 19.275], [3.006, 10.168, 14.575], [3.769, 9.125, 23.582], [0.397, 8.572, 18.726], [9.017, 1.534, 22.462], [10.26, 8.904, 16.517], [1.472, 1.625, 16.95], [4.085, 10.422, 18.769], [3.777, 5.497, 21.262], [2.054, 5.398, 17.5], [2.016, 1.538, 22.444], [7.273, 6.432, 19.35], [2.005, 7.032, 21.065], [3.446, 4.306, 18.182], [7.43, 6.366, 14.855], [6.693, 8.35, 13.106], [8.503, 9.26, 18.532], [1.899, 2.593, 20.682], [5.527, 4.511, 21.759], [8.76, 2.001, 18.554], [0.256, 0.2, 22.289], [5.507, 7.031, 21.06], [3.766, 6.684, 23.003], [8.484, 9.278, 15.508], [0.262, 9.12, 23.591], [0.143, 3.304, 16.695], [7.441, 0.341, 18.487], [7.256, 9.123, 23.591], [4.435, 5.987, 14.658], [2.026, 4.508, 21.761], [0.267, 6.68, 23.009], [7.304, 3.563, 16.118], [7.282, 5.495, 21.262], [0.236, 3.655, 20.15], [9.419, 7.046, 17.022], [2.888, 1.63, 12.792], [5.516, 9.603, 21.73], [5.777, 2.233, 16.384], [0.244, 6.068, 19.315], [5.93, 5.52, 15.747], [9.167, 7.42, 18.959], [5.589, 2.616, 20.704], [2.013, 7.934, 22.871], [3.833, 3.583, 20.18], [7.331, 0.947, 16.544], [0.309, 1.216, 20.509], [9.02, 7.027, 21.064], [9.01, 9.598, 21.745], [1.912, 7.318, 18.562], [0.455, 4.494, 18.193], [2.49, 8.093, 14.651], [8.405, 0.432, 13.773], [9.096, 5.872, 15.614], [4.736, 5.628, 12.55], [1.759, 6.451, 13.364], [2.931, 0.349, 17.332], [1.885, 8.048, 16.739], [7.805, 5.476, 13.046], [1.437, 4.015, 15.31], [2.435, 7.402, 11.642], [9.532, 6.363, 13.587], [4.746, 3.949, 16.768], [9.381, 2.046, 14.405]]}, "run_times": ["melt and quench of 2 cells with the learned potential PET-MAD, 64 runs (158 atoms): 1,985 to 5,179 s each on 4 vCPUs (AMD EPYC, Intel Xeon).", "r²SCAN relaxation, 127 runs (158 atoms): 90 to 595 s each on 16 vCPUs (AMD EPYC, Intel Xeon).", "HSE06 single point, 4 runs (158 atoms): 403 to 1,016 s each on 16 vCPUs (AMD EPYC, Intel Xeon)."]}